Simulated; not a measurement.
{"formula": "CsNpBr6", "space_group": "P-31c", "property": "magnetic ordering temperature, exchange couplings and magnons", "method": {"name": "r²SCAN+U (U = 1 eV on Np) fit to collinear orders' energies, with a classical Monte Carlo", "program": "The DFT code and UppASD 6.0.2", "known_error": "Our tests had too few crystals with such spins to give its error."}, "notes": ["These values belong to the calculated collinear order, which may well not be the real one, and another order would have others.", "The couplings are from the energies of collinear orders, with the relaxed crystal held. 9 runs were made, in cells of up to 32 atoms. The k-meshes have 9 to 18 points.", "The Curie–Weiss temperature is much rougher than an ordering temperature, and can have the wrong sign where couplings compete.", "With the same couplings, quantum spins S would have mean-field and Curie–Weiss temperatures (S + 1)/S times as large as these classical ones.", "With a U the couplings and magnons may still be too strong. Classical spins order too low, which can hide that in the temperature.", "The remaining notes are on the crystal's structure and ground state.", "The ground state's moments on neptunium are the spins alone, without the orbital moments that spin–orbit coupling brings. The real moments on neptunium, and their order, may be quite different, or they may vanish.", "With spin–orbit coupling a gap in r²SCAN+U is usually too narrow, so it needn't be nearer the real one than the gap without.", "r²SCAN+U can choose the wrong magnetic order, or give one to a crystal that really has none."], "caution": "Some of these results are doubtful; see the notes after them.", "structure": {"cell": {"a": 7.462, "c": 13.921}, "sites": [["Cs", "2c", "1/3", "2/3", 0.25], ["Np", "2b", 0, 0, 0], ["Br", "12i", 0.0982, 0.3298, 0.6127]], "relaxed_in": "r²SCAN+U (U = 1 eV on Np)", "starting_structure": "a calculated one from the Alexandria database"}, "values": {"neel_temperature_K": null}, "ground_state": {"method": "r²SCAN+U", "program": "dft", "energy_above_hull_meV_per_atom": 84, "magnetic_order": "antiferromagnetic"}, "notes_on_the_results": {"notes": ["Because of the f moments of Np, none of the figures below is given as a value.", "They are fitted to E = −Σ J e·e over pairs of unit vectors, so a positive J favours parallel spins. There are 2 couplings, out to 7.5 Å, which take in those of longer bonds. The fit misses the energies by 0.01 meV per spin, where those energies span 4.2 meV per spin. The spins are Np 2.0 μB, as their shares of the net moment when all are parallel. Spin–orbit coupling is left out, and the functional describes the f moments of Np badly, so what follows may be far from the truth.", "The chief couplings in meV, each with the first atom's number of such neighbours and how their spins lie: Np–Np −0.17 (2 at 6.96 Å, opposed), −0.97 (6 at 7.46 Å, 67% opposed).", "All of one atom's couplings add up to: Np +2.28 meV. In such a sum each counts as positive where it favours this order. In the model, parallel spins lie 4.2 meV per spin above this order, with the structure held.", "Cooled in UppASD, the model ends in a spiral or canted state, 0.48 meV per spin below this order. That gain is 29.8% of the cooled state's energy. In that state the Np–Np pairs at 7.46 Å that are parallel in this order have a mean cosine of −0.50, and the Np–Np pairs at 7.46 Å that are opposed in this order have a mean cosine of −0.50.", "In a classical Monte Carlo (UppASD) the cooled state orders at 6.0 K, against 13 K in mean field. That state isn't the collinear order that was calculated. The Curie–Weiss temperature is −24 K for these classical spins.", "The remaining notes are on the crystal's structure and ground state.", "Another structure of this formula, one from OQMD in space group R-3m, lies 15 meV per atom below the crystal.", "The ground state's band edges weren't searched for again with spin–orbit coupling, so its gap with that may be too wide."]}, "run_times": {"this_property": ["r²SCAN+U single point, 5 runs (32 atoms, spin-polarised): from 37 s to 55 s (both of those: 12 k-points) on 16 vCPUs, summing to 3.5 min.", "r²SCAN+U single point, 4 runs (spin-polarised): from 60 s (16 atoms, 18 k-points) to 2.4 min (32 atoms, 9 k-points) on 4 vCPUs (AMD EPYC), summing to 6.8 min.", "UppASD, classical Heisenberg Monte Carlo temperature scan with the model's ground state (4 spins and 16 couplings per cell, supercells of some thousands of spins): 35 s on 16 vCPUs (AMD EPYC).", "Together these used 92 vCPU-minutes."]}}